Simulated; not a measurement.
{"formula": "InGaS3", "space_group": "Cmc2_1", "property": "point defect", "of": {"defect": "S vacancy", "site": ["S", "4a", 0, 0.0646, 0.7064]}, "method": {"name": "DD-RSH-CAM supercell at one k-point, with the atoms held where r²SCAN+rVV10 left them after a search in PBEsol, and corrected for its size", "program": "VASP 6.6.1, with our DFT code for the band gap and the permittivities, and pydefect 0.10.1 for the correction", "known_error": "Seven anion vacancies' levels were 0.2 eV from measured ones on average."}, "notes": ["Charges from +2 to −2 were calculated, in a supercell of 50 atoms whose images lie 9.7 Å apart. There, at one mean-value k-point, away from Γ, VASP relaxed 16 defect structures with PBEsol, and then, with r²SCAN+rVV10, the best at each charge that the defect held. A relaxation stops, often at its first step in the second functional, once it is predicted to gain under 4 meV more in the first or 8 meV in the second, and that gain is counted. One that runs out of steps may have up to 50 meV left. The size correction (after Kumagai and Oba) uses a static permittivity of 6.7 to 12.6 by axis. Of three sites it is on the one that is lowest at a charge of +2, by 0.07 and 0.29 eV in PBEsol. Its other charges were started only there, and on another site its levels may differ.", "Only the nearest neighbours are listed, so longer bonds may be left out.", "The remaining notes are on the crystal's structure and ground state.", "The gap in r²SCAN+rVV10 is typically 20 to 30% too narrow, by our tests."], "caution": "Some of these results are doubtful; see the notes after them.", "structure": {"cell": {"a": 3.763, "b": 19.235, "c": 6.157}, "sites": [["In", "4a", 0, 0.1667, 0], ["Ga", "4a", 0, 0.3856, 0.0555], ["S", "4a", 0, 0.0646, 0.7064], ["S", "4a", 0, 0.2797, 0.2402], ["S", "4a", 0, 0.3969, 0.6948]], "relaxed_in": "r²SCAN+rVV10", "starting_structure": "a calculated one from the Materials Project"}, "values": {"host_band_gap_eV": 3.24, "stable_charges": [2, 0, -2], "further_charges_may_be_stable": true, "transition_levels": [{"charges": "+2/0", "above_valence_band_eV": 1.98, "below_conduction_band_eV": 1.27}, {"charges": "0/-2", "above_valence_band_eV": 2.99, "below_conduction_band_eV": 0.25}]}, "ground_state": {"method": "r²SCAN+rVV10", "program": "our DFT code", "energy_above_hull_meV_per_atom": 0, "magnetic_order": "none"}, "notes_on_the_results": {"notes": ["VASP then ran DD-RSH-CAM on five of the defect's structures and on the perfect cell, with the atoms held. Those are the states that were stable in r²SCAN or might become so, and the hybrid hasn't tested any other charge. The valence-band top is the perfect cell's highest level, moved by r²SCAN's step from its k-point to the true top, and the gap of 3.2 eV is DD-RSH-CAM's by our DFT code. DD-RSH-CAM's share of exact exchange falls from 100% at short range to 17% at long range, which is the inverse of the crystal's electronic permittivity, and is half way between at 0.4 Å.", "As the Fermi level rises through the gap, the defect's charge seems to go from +2 to 0, then −2. (+2/0) lies 1.98 eV above the valence-band top and 1.27 eV below the conduction-band bottom. It takes more than one electron at once (negative U), and there the charge +1 lies 0.41 eV higher. (0/−2) lies 2.99 eV above the valence-band top and 0.25 eV below the conduction-band bottom. It takes more than one electron at once, but there the charge −1 lies 0.01 eV higher, so near that a negative U isn't shown.", "Counting from the valence-band top, the study from r²SCAN+rVV10's energies, in HSE06's gap of 2.8 eV, has (+2/0) at 1.57 eV; (0/−1) at 2.47 eV; (−1/−2) at 2.54 eV. That puts (+2/0) 1.20 eV, (0/−1) 0.30 eV and (−1/−2) 0.23 eV below HSE06's conduction-band bottom.", "At a charge of +2, its 2 nearest Ga (at first 2.31 Å away) move about 0.6 Å outwards, and its nearest In (at first 2.67 Å away) moves about 0.25 Å outwards. At a charge of 0, its 2 nearest Ga (at first 2.31 Å away) move about 0.35 Å inwards, and its nearest In (at first 2.67 Å away) moves about 0.35 Å outwards. At a charge of −2, one In atom nearby moves 1.8 Å towards the site, and then has 2 Ga at 2.66 Å and 3 S at 2.71 to 3.15 Å.", "That near the conduction-band bottom, and at so high a charge, (0/−2) may not lie in the gap at all, given the error of the correction for the cell's size.", "The study in r²SCAN has these doubts, which the hybrid hasn't tested. A separate search, for the crystal's doping limits, found this defect lower, with a formation energy at the valence-band top of 3.71 eV at a charge of −1 and 6.18 eV at −2, though perhaps on another site. So a stable charge or a level may be missing or wrong here."]}, "run_times": {"this_property": ["Our DFT code, r²SCAN DFPT permittivity and Born charges with their ground state (10 atoms, 60 k-points, further k-points of its own for the field's response): 32 s on 4 vCPUs (AMD EPYC 9R45).", "Our DFT code, RPA@r²SCAN dielectric matrix at one q-point with its ground state (10 atoms, 6 k-points, 930 empty bands, 150 eV screening cutoff): 39 s on 16 vCPUs (AMD EPYC).", "Our DFT code, DD-RSH-CAM single point (10 atoms, 48 k-points): 55 s on 16 vCPUs (AMD EPYC).", "Our DFT code, DD-RSH-CAM's screened stand-in single point with band energies (10 atoms, 48 k-points, bands at 4 k-points): 71 s on 16 vCPUs (AMD EPYC).", "Our DFT code, r²SCAN single point, 2 runs (10 atoms): 9 s (40 k-points) and 22 s (200 k-points) on 4 vCPUs (AMD EPYC).", "Our DFT code, r²SCAN single point with band energies, 3 runs (10 atoms): from 12 s (40 k-points, bands at 14 k-points) to 25 s (40 k-points, bands at 63 k-points) on 4 vCPUs (AMD EPYC), summing to 50 s.", "Our DFT code, HSE06 single point with band energies (10 atoms, 48 k-points, bands at 4 k-points): 66 s on 16 vCPUs (AMD EPYC).", "Our DFT code, r²SCAN DFPT Γ-point phonons, permittivity and Born charges with their ground state (10 atoms, 60 k-points, further k-points of its own for the field's response): 38 s on 16 vCPUs (AMD EPYC).", "pydefect, finite-size charge corrections, 20 runs: 2 to 3 s each on 4 vCPUs, summing to 49 s.", "Its runs, timed or not, include those on the perfect crystal, and the semilocal search for the defect's structures."]}}